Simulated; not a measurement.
{"fragment": "CCCO", "formula": "C3O", "face": "Cu(111)", "about": "Part of a network of reactions for the thermal atomic layer deposition of Cu on itself. The slab was cut from the crystal at rev-vdW-DF2's lattice (a = 3.608 Å), and is 6.2 Å thick, with its lowest 50% of atoms held. In rev-vdW-DF2's tests of this slab with Cl, CO and an adatom, a finer k-mesh than the energies' moved an energy of adsorption by up to 0.02 eV (1.4%), a wider cell (where the site was the same) by 0.03 eV (2.2%), and more held layers by 0.04 eV (3.0%), where the percentages are of those energies' mean size.", "method": "Plane-wave PAW DFT. rev-vdW-DF2 made the structures and vibrations, from starts that learned potentials proposed, and r²SCAN+rVV10, optB88-vdW and RPBE are single points on those structures. optB88-vdW is close kin to rev-vdW-DF2, so their agreement shows little, and RPBE has no dispersion, so it binds large fragments too weakly. A star marks what is adsorbed. Each fragment is alone in its cell on a clean face, where a film that grows is crowded and rough. Energies are electronic, with no zero-point energy unless they say so. The slab is Cu64, with its lowest 32 atoms held, in a cell of 0.90 nm² by 25 Å, with a dipole correction. Its k-mesh is 2×2 shifted for structures and 4×4 shifted for energies, which are extrapolated from a Gaussian smearing of 0.2 eV. Each energy had a search for lower electronic states. rev-vdW-DF2's also tested for a magnet, and the other methods have spin only where it found one. Free molecules and solids were relaxed in rev-vdW-DF2 too, in cells and meshes of their own, and each method has one cutoff for them and the slab. Atoms count as bonded within 1.22 times the sum of their covalent radii plus 0.1 Å, and hollows of different stacking aren't told apart. Wavenumbers are with the slab held still, so by the reduced mass the stretch of a bond to one of its atoms is too low, by up to about half where that atom is much the lighter.", "search": "The learned potential PET-MAD relaxed 112 starts, which were made by docking it at random sites. It then tried 64 changes to the lowest. Another learned potential relaxed 144 more starts. DFT relaxed 5 of the proposed structures.", "known_errors": ["Against 9 binding energies of H, O and small molecules on Ru, Rh and Ir, derived from measurements, the mean absolute error was 0.33 eV (29% of the mean size) in rev-vdW-DF2, 0.49 (43%) in r²SCAN+rVV10, 0.33 (29%) in optB88-vdW and 0.29 (25%) in RPBE. In rev-vdW-DF2, all of them were too strong. RPBE's error is mostly that of NH₃ and two alkanes, which it binds too weakly or not at all. In rev-vdW-DF2, 7 differences between them of over 0.2 eV (0.61 on average) were 25% off, and 100% had the right sign. So rev-vdW-DF2 missed our pass mark (0.2 eV and 25%, with differences under 50% off and 85% right in sign). Trends between faces are barely tested. No measured case had a halogen, a precursor or a large ligand, or was on Mo or a compound.", "No measured case had B, Si, P, a bare cluster or a C–C scission, and the error in an energy of formation grows with each atom.", "A random 75 early fragments were searched again, about three times as hard and from another seed. In rev-vdW-DF2 that found a state over 0.1 eV lower (3% of a mean formation energy) in 6 of them, by at most 0.8 eV. The larger ones among them had had about 50 to 65 starts on PET-MAD, where later ones have 112."], "formation_energy_eV": {"reaction": "3 CH4(g) + H2O(g) → CCCO* + 7 H2(g)", "rev-vdW-DF2": 6.38, "r²SCAN+rVV10": 6.95, "optB88-vdW": 6.26, "RPBE": 7.01, "range": "0.75 eV, 11% of their mean size (0.69 eV without RPBE)", "signs": "agree"}, "in_rev-vdW-DF2": {"bonded": "C to 3 Cu", "bonds_to_the_slab_Å": {"C1–Cu(s)": [1.98, 1.98, 2.0]}, "own_bonds_Å": {"C1–C2": 1.3, "C2–C3": 1.29, "C3–O4": 1.18}, "bader_charge_e": -0.46, "bader_charges_e": {"C1": -0.31, "C2": 0.01, "C3": 0.87, "O4": -1.02}, "work_function_eV": {"clean": 5.02, "with_it": 5.22}, "d_band_centre_of_the_bonded_atoms_when_clean_eV": -2.44, "largest_move_of_a_slab_atom_Å": 0.09, "wavenumbers_cm-1": "28 29 173 178 224 307 318 492 501 974 1762 2201", "poses_and_their_eV_above_it_on_the_structures_mesh": [["C to 3 Cu", 0.0], ["C to 3 Cu", 0.02], ["C to 3 Cu; C to 2 Cu; C to 1 Cu", 0.37], ["C to 3 Cu; C to 2 Cu; C to 1 Cu", 0.38]], "structure_Å": "C1 0.00 0.00 1.38; C2 -0.05 0.03 2.68; C3 -0.12 0.07 3.97; O4 -0.17 0.10 5.14; Cu(s) 1.27 0.76 0.07; Cu(s) -1.31 0.76 0.08; Cu(s) -0.02 -1.48 0.07"}, "run_times": ["a search for a fragment's poses with the learned potential PET-MAD (68 atoms): 565 s on 16 vCPUs (Intel Xeon).", "relaxations with a learned potential, and not DFT (68 atoms): 23 s on one shared H100.", "rev-vdW-DF2 relaxation of a slab, 6 runs (64 to 68 atoms): 33 to 211 s each on 16 vCPUs (AMD EPYC).", "rev-vdW-DF2 single point on a slab, with a search for lower electronic states, 3 runs (64 to 68 atoms): 22 to 346 s each on 16 vCPUs (AMD EPYC).", "r²SCAN+rVV10 single point on a slab, with a search for lower electronic states, 2 runs (64 to 68 atoms): 189 to 210 s each on 16 vCPUs (AMD EPYC).", "optB88-vdW single point on a slab, with a search for lower electronic states, 2 runs (64 to 68 atoms): 66 to 73 s each on 16 vCPUs (AMD EPYC, Intel Xeon).", "RPBE single point on a slab, with a search for lower electronic states, 2 runs (64 to 68 atoms): 50 to 165 s each on 16 vCPUs (AMD EPYC, Intel Xeon).", "rev-vdW-DF2 force constants of an adsorbate by finite differences in the DFT code (68 atoms): 370 s on 16 vCPUs (AMD EPYC)."]}